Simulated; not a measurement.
{"formula": "GaVO4", "space_group": "Cmcm", "property": "point defect", "of": {"defect": "V on Ga's site"}, "method": {"name": "HSE06 supercell at one k-point, with the atoms held where r²SCAN left them after a search in PBEsol, and corrected for its size", "program": "VASP 6.6.1, with our DFT code for the band gap and the permittivities, and pydefect 0.10.1 for the correction", "known_error": "This sort of defect wasn't checked systematically, but donors' levels deeper than 0.1 eV were 0.3 eV from measured ones on average, and anion vacancies' 0.5 eV."}, "notes": ["Charges from +2 to −2 were calculated, in a supercell of 96 atoms whose images lie 11.2 Å apart. There, at one mean-value k-point, away from Γ, VASP relaxed 23 defect structures with PBEsol, and then, with r²SCAN, the best at each charge that the defect held. A relaxation stops, often at its first step in the second functional, once it is predicted to gain under 4 meV more in the first or 8 meV in the second, and that gain is counted. One that runs out of steps may have up to 50 meV left. The size correction (after Kumagai and Oba) uses a static permittivity of 8.9 to 12.8 by axis.", "Where V has a partly filled d or f shell, its levels are less sure, since its structures and spins are r²SCAN's, and a hybrid too can misplace such a shell.", "Only the nearest neighbours are listed, so longer bonds may be left out.", "In such a compound of V, HSE06's gap may be too wide as well as too narrow, and the levels' depths err with it.", "The remaining notes are on the crystal's structure and ground state.", "In our tests on thirteen oxides of pentavalent V, the gap in r²SCAN was from 13% narrower than the measured one to 30% wider, and more often wider."], "structure": {"cell": {"a": 5.576, "b": 8.194, "c": 6.017}, "sites": [["Ga", "4a", 0, 0, 0], ["V", "4c", 0, 0.3579, 0.25], ["O", "8f", 0, 0.238, 0.0297], ["O", "8g", 0.2338, 0.9794, 0.25]], "relaxed_in": "r²SCAN", "starting_structure": "a calculated one from the Alexandria database"}, "values": {"host_band_gap_eV": 4.76, "stable_charges": [2, 1, 0, -1], "transition_levels": [{"charges": "+2/+1", "above_valence_band_eV": 0.64, "below_conduction_band_eV": 4.12}, {"charges": "+1/0", "above_valence_band_eV": 2.19, "below_conduction_band_eV": 2.58}, {"charges": "0/-1", "above_valence_band_eV": 4.0, "below_conduction_band_eV": 0.76}]}, "ground_state": {"method": "r²SCAN", "program": "our DFT code", "energy_above_hull_meV_per_atom": 0, "magnetic_order": "none"}, "notes_on_the_results": {"notes": ["VASP then ran HSE06 on four of the defect's structures and on the perfect cell, with the atoms held. Those are the states that were stable in r²SCAN or might become so, and the hybrid hasn't tested any other charge. The valence-band top is the perfect cell's highest level, moved by r²SCAN's step from its k-point to the true top, and the gap of 4.8 eV is HSE06's by our DFT code.", "As the Fermi level rises through the gap, the defect's charge goes from +2 to +1, then 0, then −1. (+2/+1) lies 0.64 eV above the valence-band top and 4.12 eV below the conduction-band bottom. (+1/0) lies 2.19 eV above the valence-band top and 2.58 eV below the conduction-band bottom. (0/−1) lies 4.00 eV above the valence-band top and 0.76 eV below the conduction-band bottom.", "Counting from the valence-band top, the study from r²SCAN's energies, in the same gap, has (+2/+1) at 1.21 eV; (+1/0) at 2.45 eV; (0/−1) at 3.70 eV.", "At a charge of +2, it has 6 O at 1.84 to 1.91 Å, where Ga had 6 O at 1.96 to 2.00 Å. At a charge of +1, with one unpaired electron and 88% of the atoms' spin on one V, it has 6 O at 1.87 to 1.97 Å, where Ga had 6 O at 1.96 to 2.00 Å. At a charge of 0, with two unpaired electrons and 83% of the atoms' spin on one V, it has 6 O at 1.93 to 2.02 Å, where Ga had 6 O at 1.96 to 2.00 Å. At a charge of −1, with three unpaired electrons and 63% of the atoms' spin on one V, it has 6 O at 1.94 to 2.05 Å, where Ga had 6 O at 1.96 to 2.00 Å."]}, "run_times": {"this_property": ["Our DFT code, r²SCAN single point (12 atoms, 60 k-points): 12 s on 4 vCPUs (Intel Xeon).", "Our DFT code, HSE06 single point with band energies (12 atoms, 45 k-points, bands at 3 k-points): 28 s on 16 vCPUs (AMD EPYC).", "Our DFT code, r²SCAN single point with band energies (12 atoms, 180 k-points, bands at 4 k-points): 15 s on 4 vCPUs (Intel Xeon).", "Our DFT code, r²SCAN DFPT Γ-point phonons, permittivity and Born charges with their ground state (12 atoms, 60 k-points, further k-points of its own for the field's response): 12 s on 16 vCPUs (AMD EPYC).", "pydefect, finite-size charge corrections, 23 runs: 2 to 4 s each on 4 vCPUs, summing to 63 s.", "Its runs, timed or not, include those on the perfect crystal, and the semilocal search for the defect's structures."]}}